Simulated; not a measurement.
{"formula": "ScHf4N5", "space_group": "I4/m", "property": "dilute substitutional solute", "of": {"solute": "Nb"}, "method": {"name": "r²SCAN supercell, relaxed in a fixed cell and corrected for its strain", "program": "dft", "known_error": "In pure non-magnetic metals, plain r²SCAN missed 22 measured heats of solution by 0.13 eV on average and up to 0.5, 32 changes of volume by 0.6 Å³ and up to 3.8, with transition metals' the worst, and 18 bindings with a vacancy by 0.07 eV and up to 0.2, and all three heats at saturation were 0.3 to 0.7 eV too high; no compound was checked."}, "notes": ["One atom of Nb took the place of one of Hf or Sc or N in a supercell of 80 atoms that repeats every 10.1 Å, and the atoms were relaxed in the fixed cell. Each of four unlike sites was calculated.", "An element's sites are numbered in the order in which the structure lists them.", "The values leave out spin–orbit coupling."], "values": {"replaces": "Hf", "heat_of_solution_from_its_element_eV": -0.75, "chemical_potential_of_the_replaced_atom_for_that_heat_from_its_element_eV": -2.08, "heat_of_solution_at_saturation_eV": 0.39, "change_of_volume_Å3_per_solute_atom": -1.6}, "structure": {"cell": {"a": 7.139, "c": 4.519}, "sites": [["Sc", "2a", 0, 0, 0], ["Hf", "8h", 0.201, 0.3974, 0], ["N", "2b", 0, 0, 0.5], ["N", "8h", 0.0987, 0.6992, 0]], "relaxed_in": "r²SCAN", "starting_structure": "a calculated one from the Alexandria database"}, "ground_state": {"method": "r²SCAN", "program": "dft", "energy_above_hull_meV_per_atom": 10, "magnetic_order": "none"}, "notes_on_the_results": {"notes": ["Its heat of solution on Hf is −0.75 eV, counted from bcc Nb (space group Im-3m), so dissolving it gives off heat. That is for the growth of the host that favours the solute most, with a chemical potential, counted from the element at 0 K, of −2.08 eV for Hf, in equilibrium with solid HfN from OQMD and solid Hf₁₁N₁₂ from OQMD. The heat would be −0.55 eV on Sc, 9.03 eV on N2 and 9.42 eV on N1, in the growth that favours each. So those differences needn't be site preferences. The Nb prefers the site of Hf to that of Sc by 0.20 eV where the host is grown poorest in Hf or Sc or N. At saturation the heat on Hf is 0.39 eV, with chemical potentials, counted from the elements at 0 K, of −0.27 eV for Nb and −1.21 eV for Hf, in equilibrium with solid ScHfN₂ from Alexandria and solid ScNbN₂ (structure by analogy). That heat depends on how stable solid ScHfN₂ and solid ScNbN₂ really are, for which only a predicted structure was used. The higher the heat at saturation, the less dissolves.", "With the Nb on Hf, relaxing moves the nearest atoms: 6 N by 0.04 Å outwards. The Nb stays on the site, and as nearest neighbours has 6 N at 2.30 Å. By the cell's stress and the host's bulk modulus, each atom of Nb would shrink the crystal by 1.6 Å³, or 14% of a mean atom's volume. The Nb has next to no moment.", "On Sc the Nb would change the volume by −0.7 Å³, and has 6 N at 2.31 Å. On N2 it would change the volume by +18.6 Å³, ends 0.79 Å off the site, and has 1 Sc at 2.18 Å, 2 Hf at 2.36 Å and 2 N at 2.51 to 2.54 Å. On N1 it would change the volume by +18.6 Å³, ends 0.82 Å off the site, and has 1 Sc at 2.16 Å, 2 Hf at 2.37 Å and 2 N at 2.51 Å.", "No site between the atoms was calculated. Each cell was relaxed again after the Nb had been pushed 0.3 Å off its place, so that no symmetry could hold it. That lowered the cell's energy by 0.31 eV for the lone Nb on N2 and 1.40 eV for the lone Nb on N1, and the results above are for those forms. A lower form may still have been missed. Zero-point motion and the entropy of vibrations are left out."]}, "run_times": {"this_property": ["Choice of a supercell: 2 s on 16 vCPUs (AMD EPYC).", "r²SCAN single point, 15 runs: from 27 s (10 atoms, 1,152 k-points) to 9.6 min (80 atoms, 144 k-points) on 16 vCPUs, summing to 40 min.", "r²SCAN relaxation in a fixed cell, 16 runs (80 atoms, 16 k-points): from 22 s (4 steps) to 17 min (spin-polarised, 11 steps) on 16 vCPUs, summing to 50 min.", "Together these used 24 vCPU-hours.", "Its runs, timed or not, include those on the perfect crystal, but not any shared ones behind its elements' energies and its competing phases."]}}